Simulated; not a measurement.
{"formula": "InTeI", "space_group": "P2_1/c", "property": "surface energy and band edges", "of": {"face": "(0 0 1)", "termination": "I, with Te at 1.24 Å and In at 1.60 Å beneath it as cut"}, "method": {"name": "r²SCAN+rVV10 on a slab", "program": "dft"}, "notes": ["The cut isn't flat, but goes round some atoms.", "The cut breaks 3.2 In–Te (2.86 Å) bonds per nm², for the two new faces together.", "The slab is bare and stoichiometric. A learned potential (PET-OMat) chose its cut and starting positions, from which r²SCAN+rVV10 relaxed it.", "The values leave out spin–orbit coupling.", "The remaining notes are on the crystal's structure and ground state.", "The gap in r²SCAN+rVV10 is typically 20 to 30% too narrow, by our tests.", "With spin–orbit coupling a gap in r²SCAN+rVV10 is usually too narrow, so it needn't be nearer the real one than the gap without."], "caution": "Some of these results are doubtful; see the notes after them.", "structure": {"cell": {"a": 8.061, "b": 7.739, "c": 8.412, "beta": 116.94}, "sites": [["In", "4e", 0.0327, 0.1957, 0.3874], ["Te", "4e", 0.1921, 0.6384, 0.9348], ["I", "4e", 0.3362, 0.1101, 0.1004]], "relaxed_in": "r²SCAN+rVV10", "starting_structure": "a measured one from the Crystallography Open Database", "slab": {"atoms": 24, "thickness_A": 15.0, "surface_cell": {"a": 7.74, "b": 8.06, "gamma": 90.0}}}, "values": {"surface_energy_J_per_m2": null, "ionisation_energy_eV": null, "electron_affinity_eV": null}, "ground_state": {"method": "r²SCAN+rVV10", "program": "dft", "energy_above_hull_meV_per_atom": 0, "magnetic_order": "none"}, "notes_on_the_results": {"notes": ["More than 3.5 Å below the face, neighbouring atoms move 0.5 Å against each other as the slab relaxes, so it may no longer be a piece of this crystal. So its figures are unreliable, and none is given as a value."], "on_the_method": {"known_error": "None applies, since it gives no value."}}, "run_times": {"this_property": ["The learned potential PET-OMat, first guess at the structure, which DFT may not use (12 atoms): 9 s on 4 vCPUs (AMD EPYC).", "The learned potential PET-OMat, screening and relaxations of candidate slabs, 3 runs (at most 128 atoms): from 46 s (1 face) to 3.0 min (12 faces) on 16 vCPUs, summing to 5.2 min.", "r²SCAN+rVV10 relaxation in a fixed cell, 5 runs (6 k-points, cell with vacuum): from 25 s (36 atoms, 2 steps) to 2.9 min (60 atoms, 6 steps) on 16 vCPUs (Intel Xeon), summing to 6.9 min.", "r²SCAN+rVV10 single point, 6 runs (cell with vacuum): from 13 s (36 atoms, 2 k-points) to 77 s (60 atoms, 6 k-points) on 16 vCPUs (Intel Xeon), summing to 3.9 min.", "r²SCAN+rVV10 single point, 4 runs: from 26 s (12 atoms, 36 k-points) to 56 s (24 atoms, 4 k-points, cell with vacuum) on 4 vCPUs (Intel Xeon), summing to 2.3 min.", "r²SCAN+rVV10 single point with band energies, 2 runs (cell with vacuum): 64 s (36 atoms, 9 k-points, bands at 16 k-points) and 2.1 min (60 atoms, 6 k-points, bands at 17 k-points) on 16 vCPUs (Intel Xeon).", "r²SCAN+rVV10 single point with band energies, 2 runs (12 atoms, bands at 1 k-point): 12 s (20 k-points) and 21 s (3×3×3 k-mesh) on 4 vCPUs (Intel Xeon).", "HSE06 single point (12 atoms, 3×3×3 k-mesh): 25 s on 16 vCPUs (AMD EPYC).", "HSE06 single point, 2 runs (cell with vacuum): 1.8 min (24 atoms, 4 k-points) and 2.1 min (36 atoms, 2 k-points) on 16 vCPUs (Intel Xeon).", "Together these used 6.4 vCPU-hours.", "These runs were for 3 cuts of its faces together."]}}